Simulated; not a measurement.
{"formula": "BaRh4Sb2O12", "space_group": "I4/m", "property": "relaxed structure and formation energy", "method": {"name": "r²SCAN", "program": "dft", "known_error": "On oxides and halides in our tests, it missed measured formation enthalpies by 0.07 eV per atom and volumes by 1% on average. Its competing phases and elements may have used any of our builds. Put on one zero, their energies agreed within 0.13 meV per atom in nine of ten, but about one magnetic run in fifty ended in another state."}, "notes": ["A learned potential took the relaxation's first steps, and DFT finished it. No distortion of lower symmetry was looked for, except any that an order of spins or orbitals brings, so the crystal may be unstable against one.", "The values with spin–orbit coupling rest on a further run, with no atom moved. All the others leave it out.", "The hull is built from a list of measured and predicted phases of these elements, in the same method. Most of those were relaxed by a learned potential and then loosely by DFT, which in a few left the potential's cell as it was.", "In our tests the cohesive energies of 22 transition metals missed by 0.4 eV per atom on average, and a compound carries its elements' errors in proportion.", "A label such as O1 counts that element's sites, in the structure's order.", "The formation energy is relative to bcc Ba, fcc Rh, rhombohedral Sb and O₂ molecules.", "Our list of phases has no other structure of this formula, so none was compared.", "In our tests on compounds of Rh, Ir, Pd, Pt or Au with oxygen or a halogen, the gap in r²SCAN was typically 30 to 50% narrower than HSE06's, which may itself be too wide."], "caution": "Some of these results are doubtful; see the notes after them.", "values": {"formation_energy_eV_per_atom": -1.467, "energy_above_hull_meV_per_atom": 0, "cohesive_energy_eV_per_atom": 4.78, "band_gap_eV": 1.38, "gap_is_direct": false, "least_direct_gap_eV": 1.45, "density_g_per_cm3": 6.78, "volume_Å3_per_atom": 12.69, "magnetic_order": "none", "formation_energy_with_spin_orbit_eV_per_atom": -1.465, "band_gap_with_spin_orbit_eV": 1.35, "least_direct_gap_with_spin_orbit_eV": 1.43, "dimensions_of_bonding": 3, "is_polar": false, "nearest_neighbours_Å": {"Sb–O": 1.95, "Rh–O": 2.0, "Ba–O": 2.76}, "neighbours": {"Ba": "8 O (4 at 2.76 and 4 at 3.25 Å) [4 more O at 3.45 Å]", "Rh": "6 O at 2.00 to 2.06 Å [RhO₆ octahedron, angles 79 to 102°]", "Sb": "6 O at 1.95 to 2.07 Å [SbO₆ octahedron, angles 80 to 103°]", "O1": "2 Rh at 2.06 Å, 1 Sb at 2.07 Å and 2 Ba at 3.25 Å", "O2 and O3": "1 Sb at 1.95 to 1.97 Å and 2 Rh at 2.00 to 2.02 Å", "O4": "2 Rh at 2.05 and 2.06 Å, 1 Sb at 2.06 Å and 1 Ba at 2.76 Å"}, "shortest_distances_of_other_pairs_Å": {"Rh–Rh": 3.01, "Rh–Sb": 3.08, "Ba–Rh": 3.71}, "lowest_mixture_of_other_formulas": [{"formula": "Rh2O3", "space_group": "Pbcn", "share_of_atoms": 0.526, "formation_energy_eV_per_atom": -0.894, "structure_is_from": "the Materials Project"}, {"formula": "BaSb2O6", "space_group": "P-31m", "share_of_atoms": 0.474, "formation_energy_eV_per_atom": -2.075, "structure_is_from": "the Materials Project"}], "energy_above_that_mixture_meV_per_atom": -13}, "structure": {"cell": {"a": 10.148, "c": 9.365}, "sites": [["Ba", "4e", 0, 0, 0.2165], ["Rh", "16i", 0.1508, 0.3294, 0.1672], ["Sb", "8h", 0.1656, 0.6447, 0], ["O", "8h", 0.1541, 0.1971, 0], ["O", "8h", 0.1629, 0.4529, 0], ["O", "16i", 0.0465, 0.6669, 0.1648], ["O", "16i", 0.1496, 0.1989, 0.3358]], "relaxed_in": "r²SCAN", "before_relaxation": {"source": "a guess, made by putting other elements into another crystal's structure, and relaxing or resizing it with learned potentials", "space_group": "I4/m", "cell": {"a": 10.137, "c": 9.339}, "sites": [["Ba", "4e", 0, 0, 0.2195], ["Rh", "16i", 0.1504, 0.3291, 0.1672], ["Sb", "8h", 0.1658, 0.6463, 0], ["O", "8h", 0.1526, 0.1952, 0], ["O", "8h", 0.1598, 0.4537, 0], ["O", "16i", 0.0466, 0.6718, 0.1651], ["O", "16i", 0.1488, 0.1989, 0.3377]]}}, "notes_on_the_results": {"notes": ["In a separate calculation of its elastic constants at 0 K, a strain lowered the structure's energy, so it came out mechanically unstable. These values are for it undistorted.", "Through its 8 O, Ba shares a face with 1 Ba, edges with 4 Rh, and corners with 8 Rh and 8 Sb. Through its 6 O, Rh shares edges with 1 Ba, 2 Rh and 2 Sb, and corners with 2 Ba, 2 Rh (Rh–O–Rh 128°) and 2 Sb. Through its 6 O, Sb shares edges with 4 Rh, and corners with 4 Ba and 4 Rh.", "The relaxed crystal is itself among the listed phases, one built by analogy with a form of BaAl₄Sb₂O₁₂.", "No moments survive from a start with parallel spins.", "The band gap is indirect, from Γ to the zone-boundary point k = (0.5, 0.5, 0). The least direct gap lies at the zone-boundary point k = (0.5, 0.5, 0). Here k is in the reciprocal axes of the conventional cell."]}, "run_times": {"relaxation_and_ground_state": ["The learned potential PET-MAD, first guess at the structure, which DFT may not use (38 atoms): 14 s on 4 vCPUs (AMD EPYC).", "r²SCAN single point, 2 runs (38 atoms): 8 s (3×3×3 k-mesh, spin-polarised) and 10 s (96 k-points) on 16 vCPUs (AMD EPYC).", "r²SCAN single point (38 atoms, 3×3×3 k-mesh): 38 s on 4 vCPUs (Intel Xeon).", "r²SCAN relaxation (38 atoms, 3×3×3 k-mesh, 6 steps): 10 s on 16 vCPUs (AMD EPYC).", "r²SCAN single point with band energies, 2 runs (38 atoms, 3×3×3 k-mesh): 6 s (bands at 8 k-points) and 13 s (bands at 27 k-points) on 16 vCPUs (AMD EPYC).", "r²SCAN+SOC single point with band energies (38 atoms, 3×3×3 k-mesh, bands at 9 k-points): 18 s on 16 vCPUs (AMD EPYC).", "Together these used 21 vCPU-minutes."]}}